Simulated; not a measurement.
{"formula": "BaNi12P6", "space_group": "R-3m", "property": "orbital make-up of the electronic states", "method": {"name": "r²SCAN, with Löwdin's projections of the states", "program": "our DFT code", "known_error": "In our tests on 61 crystals, our DFT code and VASP agreed within 0.05 eV on a centre and 1 point on a share nine times in ten, but another choice of orbitals often changes a share by 10 to 60% of itself, and typically moves a centre by 0.1 eV, or by 0.3 for an early metal's d and 0.7 for a metal's p."}, "notes": ["Our DFT code projects the states on free atoms' orbitals, made orthogonal by Löwdin's method, and our own script averages over energy, so counts and shares are approximate.", "A shell's centre is the mean energy of the middle 80% of its filled states, over all its element's atoms, and its marks are the means around their 10% and 90% points. Its count includes its share of the bonds, so a formally empty shell has one too.", "Energies are from the Fermi level, and states are counted down to −12 eV, or −17 for Ba 5p and P 3p. A shell may have gaps between its marks, so its centre is a mean and needn't be a level. Weight in a distant band can pull a mark far out, and the centre too.", "Densities of states are of both spins, and are converged to about 5%, except beside narrow peaks and in dips. Those at the Fermi level are averaged over about 0.1 eV, so beside a steep edge they take in its tail.", "The rest of the states lies in shells that aren't named, such as most elements' outer s, or in no orbital, as between the atoms. Most metals' empty p shells aren't projected on, so their neighbours' counts and shares take in part of that weight.", "The empty d shell of Ba is projected on for the shares, and not for the counts.", "The d shell of Ba is wide enough to take in part of the neighbours' states, so its weight at the Fermi level can be too high.", "These states are calculated without spin–orbit coupling, which would split Ba 5p."], "structure": {"cell": {"a": 10.264, "c": 8.123}, "sites": [["Ba", "3a", 0, 0, 0], ["Ni", "18g", 0.3651, 0, 0.5], ["Ni", "18h", 0.0974, 0.9026, 0.3745], ["P", "18h", 0.1398, 0.8602, 0.6314]], "relaxed_in": "r²SCAN", "starting_structure": "a calculated one from the Alexandria database"}, "values": {"filled_shells": {"Ba 5p": {"electrons_per_atom": 6.0, "centre_eV": -13.35, "lower_mark_eV": -13.9, "upper_mark_eV": -12.3}, "Ni 3d": {"electrons_per_atom": 8.9, "centre_eV": -2.45, "lower_mark_eV": -4.7, "upper_mark_eV": -1.0}, "P 3p": {"electrons_per_atom": 3.9, "centre_eV": -5.57, "lower_mark_eV": -7.7, "upper_mark_eV": -2.0}}, "states_at_the_fermi_level_per_eV_per_atom": 0.65, "mean_states_per_eV_per_atom_in_ranges_from_the_fermi_level": {"−1.5 to 0 eV": 0.94, "−0.3 to 0 eV": 0.48, "0 to 0.3 eV": 0.52, "0 to 1.5 eV": 0.41}, "shares_at_the_fermi_level_percent": {"Ni 3d": 67, "P 3p": 21, "Ba 5d": 4, "the rest": 8}, "states_at_the_fermi_level_per_eV_per_atom_of_its_element": {"Ba 5d": 0.54, "Ni 3d": 0.68, "P 3p": 0.43}}, "ground_state": {"method": "r²SCAN", "program": "our DFT code", "energy_above_hull_meV_per_atom": 93, "magnetic_order": "none"}, "notes_on_the_results": {"notes": ["Within 1.5 eV of the Fermi level the density of states, per eV and atom and averaged over about 0.1 eV, is highest (1.62) at −1.45 eV. Within 1.5 eV of the Fermi level it is lowest (0.31) at +0.95 eV."]}, "run_times": {"this_property": ["Our DFT code, r²SCAN single point with density of states, 2 runs (19 atoms, 6×6×6 k-mesh, 11×11×11 k-mesh for the density of states): 61 to 64 s each on 16 vCPUs (Intel Xeon).", "Of these, the runs added for the analysis of the shells (methods run: r²SCAN) used 16 vCPU-minutes.", "Of these, the runs added for the analysis of the Fermi level (methods run: r²SCAN) used 17 vCPU-minutes.", "A calculation may also rest on runs that weren't added for it."]}}